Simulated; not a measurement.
{"material": "amorphous Co₅₉Fe₃₀P₁₁", "nominal_atomic_percent": {"Co": 59.0, "Fe": 30.0, "P": 11.0}, "how_its_cells_were_made": "The learned potential PET-OMat-S 1.0 cooled 4 melts of about 100 atoms (starting temperature 1600 to 1800 K) at 17 to 20 K/ps, with its pressure corrected to DFT's, to 45% of their starting temperature, and then to 300 K in a few ps. VASP, in r²SCAN at one k-point, with collinear spin from a ferromagnetic start, then relaxed each glass's atoms and volume at 0 K. So fast a quench leaves more disorder than a real glass has, and the composition may really crystallise or unmix.", "cell": "Number 3 of 4. One cell's values scatter about the glass's.", "atoms_in_the_cell": {"Co": 59, "Fe": 30, "P": 11}, "structure": {"method": "A learned potential's quench, relaxed in r²SCAN by VASP.", "cubic_cell_side_angstrom": 10.421, "positions_angstrom": {"Co": [[4.72, 1.24, 3.06], [7.28, 8.19, 0.87], [7.3, 1.85, 2.82], [9.68, 10.29, 4.95], [8.21, 5.34, 7.88], [5.36, 3.37, 2.5], [2.96, 3.07, 3.37], [9.64, 8.46, 0.71], [4.25, 0.5, 8.17], [0.46, 1.56, 8.36], [9.59, 7.51, 7.18], [4.79, 2.75, 5.08], [7.29, 4.07, 1.47], [8.77, 6.92, 9.5], [2.94, 9.26, 2.31], [3.5, 6.59, 5.48], [8.24, 0.04, 1.03], [4.57, 9.43, 3.96], [6.44, 1.41, 7.69], [5.77, 5.32, 8.21], [9.37, 3.36, 8.45], [7.01, 5.67, 10.16], [6.55, 1.87, 0.64], [10.18, 10.36, 9.9], [6.98, 3.71, 4.27], [9.29, 4.66, 10.4], [7.47, 5.78, 3.6], [1.5, 3.62, 7.64], [1.11, 5.81, 5.9], [2.27, 7.17, 9.15], [1.24, 1.37, 0.51], [1.25, 3.61, 1.63], [2.84, 0.78, 4.55], [9.83, 6.05, 3.94], [2.72, 2.07, 9.2], [1.96, 10.02, 8.44], [0.82, 7.72, 2.5], [2.59, 4.66, 9.92], [6.16, 7.72, 9.35], [0.73, 1.94, 5.75], [3.64, 0.22, 0.3], [8.1, 7.98, 5.05], [2.99, 5.47, 7.69], [3.56, 4.93, 1.75], [4.46, 3.12, 7.82], [8.9, 8.63, 2.93], [5.78, 5.98, 1.75], [0.4, 10.03, 2.06], [8.86, 1.68, 6.79], [2.73, 7.0, 1.15], [9.05, 2.33, 4.51], [4.81, 8.32, 1.05], [4.05, 7.19, 3.14], [2.76, 1.55, 6.77], [0.66, 1.75, 3.29], [5.76, 8.35, 5.52], [0.5, 6.58, 0.2], [7.23, 7.47, 7.37], [2.37, 8.39, 4.49]], "Fe": [[2.64, 3.9, 5.59], [4.37, 6.32, 9.96], [1.72, 9.05, 0.3], [7.75, 9.9, 6.55], [0.39, 5.65, 8.31], [8.3, 1.12, 9.06], [7.01, 3.61, 6.77], [10.07, 9.98, 7.35], [8.23, 9.12, 9.01], [5.12, 4.09, 0.06], [6.34, 6.04, 5.69], [0.12, 8.06, 4.94], [3.52, 2.59, 1.04], [3.93, 8.77, 9.21], [7.16, 3.43, 9.29], [5.18, 0.47, 5.74], [4.71, 5.06, 3.98], [9.18, 2.31, 0.71], [1.77, 7.81, 6.98], [6.03, 10.11, 1.93], [4.59, 7.22, 7.44], [7.14, 10.17, 4.11], [6.44, 7.85, 3.13], [6.08, 10.18, 9.92], [9.18, 3.87, 2.75], [9.87, 4.0, 6.18], [8.62, 6.39, 1.65], [0.72, 3.92, 4.13], [2.17, 5.78, 3.6], [3.57, 9.32, 6.44]], "P": [[5.76, 9.36, 7.64], [7.01, 1.72, 5.41], [2.46, 0.97, 2.31], [9.14, 0.68, 2.96], [4.67, 4.71, 6.34], [1.39, 10.05, 5.8], [0.26, 8.23, 8.97], [4.97, 1.92, 9.61], [0.38, 5.5, 2.06], [0.8, 3.34, 9.85], [8.67, 5.96, 5.79]]}}, "density": {"method": "The volume that VASP's r²SCAN gave after the learned potential's quench.", "known_error": "Against 31 measured amorphous metals it was 3% high on average, and its root-mean-square error in a change was 9%.", "g_per_cm3": 8.06}}